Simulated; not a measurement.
{"formula": "SmCuPb", "space_group": "P6_3/mmc", "property": "plasma frequency and Fermi velocity", "method": {"name": "r²SCAN", "program": "Our DFT code and BoltzTraP2 26.3.1", "known_error": "In our tests on 28 metals, its plasma frequencies missed the measured ones by 13% in the median and were mostly too high, most of all in the magnets Fe and FeSn, at 1.7 and 2.6 times the measured."}, "notes": ["BoltzTraP2 interpolated the bands from 308 irreducible k-points. The sums over the Fermi surface are at 300 K, without spin–orbit coupling. The plasma frequency is Drude's, unscreened. All electrons are taken to have one mean free path λ, which isn't calculated. Correlations that make electrons heavier are left out.", "The remaining notes are on the crystal's structure and ground state.", "A real form can lie above another if it is made at high pressure or temperature. DFT can also misrank two forms, as r²SCAN puts rutile above anatase, and hcp Co above bcc.", "Sm is calculated as trivalent, with its 4f electrons held in the core, so their moment and levels are left out. Its PAW file is pslibrary's, regenerated with an added f projector that was set by agreement with VASP.", "The ground state's values with spin–orbit coupling are our DFT code's without it, plus the changes that VASP finds in r²SCAN, since our DFT code can't add it with our PAW files that hold 4f electrons in the core."], "values": {"plasma_frequency_eV": 2.78, "rms_fermi_velocity_1e5_m_per_s": 5.14, "resistivity_times_mean_free_path_1e-16_ohm_m2": 35.2, "lowest_plasma_frequency_eV": 2.0, "highest_plasma_frequency_eV": 3.09, "resistivity_times_mean_free_path_along_best_axis_1e-16_ohm_m2": 30.6, "resistivity_times_mean_free_path_along_worst_axis_1e-16_ohm_m2": 50.8}, "structure": {"cell": {"a": 4.581, "c": 7.78}, "sites": [["Sm", "2a", 0, 0, 0], ["Cu", "2c", "1/3", "2/3", 0.25], ["Pb", "2d", "1/3", "2/3", 0.75]], "relaxed_in": "r²SCAN", "starting_structure": "a calculated one from the Materials Project"}, "ground_state": {"method": "r²SCAN", "program": "our DFT code", "energy_above_hull_meV_per_atom": 70, "magnetic_order_without_4f_moments": "none"}, "notes_on_the_results": {"notes": ["The plasma frequency is 3.09 eV in the ab plane and 2.00 along c, with a root mean square of 2.78. On their own k-mesh, these sums have 0.26 states per eV and atom at the Fermi level.", "The resistivity times λ is 30.6 × 10⁻¹⁶ Ω m² in the ab plane and 50.8 along c, with a harmonic mean of 35.2.", "The remaining notes are on the crystal's structure and ground state.", "The crystal lies 70 meV per atom above another structure of this formula, one from OQMD in space group F-43m."]}, "run_times": {"this_property": ["Our DFT code, r²SCAN single point with band energies, 2 runs (6 atoms, 405 k-points): 13 s (bands at 56 k-points) and 16 s (bands at 120 k-points) on 4 vCPUs (AMD EPYC).", "Our DFT code, r²SCAN single point with band energies, 3 runs (6 atoms, 405 k-points): from 8 s (bands at 308 k-points) to 10 s (bands at 320 k-points) on 16 vCPUs (AMD EPYC), summing to 28 s.", "BoltzTraP2, band interpolation and Boltzmann transport, 3 runs (6 atoms, 6 bands): from 5 s (56 irreducible k-points) to 6 s (308 irreducible k-points) on 4 vCPUs (Intel Xeon), summing to 16 s.", "Together these used 10 vCPU-minutes."]}}